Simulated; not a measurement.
{"step": "star-C4* → CCC* + C*", "abbreviations": {"star-C4": "three bare carbon atoms around a fourth, C4"}, "face": "PtSi(011)", "about": "Part of a survey of atoms and small clusters of C, B, Si and P, some with N or O, which a precursor or co-reactant might leave in the thermal atomic layer deposition of PtSi on itself. The slab was cut from the crystal at rev-vdW-DF2's lattice (a = 5.657, b = 3.626, c = 5.967 Å), and is 8.2 Å thick, with its lowest 50% of atoms held and Si outermost. In rev-vdW-DF2 it had the lowest surface energy of 37 endings of 9 low-index faces that aren't polar, each in its smallest cell, at chemical potentials midway between those of the film's equilibria with its two neighbouring solids. In rev-vdW-DF2's tests of this slab with Cl, CO and an adatom, a finer k-mesh than the energies' moved an energy of adsorption by up to 0.02 eV (1.4%), and more held layers by 0.11 eV (9.7%), where the percentages are of those energies' mean size.", "method": "Plane-wave PAW DFT in our DFT code. rev-vdW-DF2 made the structures and vibrations, from starts that learned potentials proposed, and r²SCAN+rVV10, optB88-vdW and RPBE are single points on those structures. optB88-vdW is close kin to rev-vdW-DF2, so their agreement shows little, and RPBE has no dispersion, so it binds large fragments too weakly. A star marks what is adsorbed. Each fragment is alone in its cell on a clean face, where a film that grows is crowded and rough. Energies are electronic, with no zero-point energy unless they say so. The slab is Pt48Si48, with its lowest 48 atoms held, in a cell of 1.58 nm² by 22.5 Å, with a dipole correction. Its k-mesh is 2×2 shifted for structures and 2×2 shifted for energies, which are extrapolated from a Gaussian smearing of 0.2 eV. Each energy had a search for lower electronic states. rev-vdW-DF2's also tested for a magnet, and the other methods have spin only where it found one. Wavenumbers are with the slab held still, so by the reduced mass the stretch of a bond to one of its atoms is too low, by up to about half where that atom is much the lighter. Reactants and products are each at their lowest found, and apart, from runs that aren't among those timed here. Atoms count as bonded within 1.22 times the sum of their covalent radii plus 0.1 Å, and hollows of different stacking aren't told apart.", "search": "The learned potential PET-MAD began 18 scans and 40 guesses with the bonds half made, and refined the lowest, which it also tried at 24 other places. Another learned potential climbed from 32 copies of the lowest tops. DFT tried 2 of the lowest paths, and a lower one may exist. Moves between sites and conformers are taken to be faster than the step. One calculator jumped between all these structures, which is the likely cause of any warning on its trajectory's energy.", "known_errors": ["Against 15 barriers of small molecules on Ru, Rh, Ir and NiAl, derived from measurements (three are those of functionals that match molecular beams, one of them RPBE), the mean absolute error was 0.41 eV (46% of the mean size) in rev-vdW-DF2, 0.50 (55%) in r²SCAN+rVV10, 0.35 (39%) in optB88-vdW and 0.16 (18%) in RPBE. On average rev-vdW-DF2 put the 7 from the gas 0.56 eV (77%) too low, the 5 splittings on the surface 0.29 eV (31%) too low and the 3 recombinations 0.28 eV (22%) too high. In rev-vdW-DF2, 29 differences between them of over 0.2 eV (0.87 on average) were 58% off, and 86% had the right sign. So rev-vdW-DF2 missed our pass mark (0.2 eV and 25%, with differences under 50% off and 85% right in sign). RPBE met it. Trends between faces are barely tested. No measured case had a halogen, a precursor or a large ligand, or was on Mo or a silicide.", "No measured case had B, Si, P, a bare cluster or a C–C scission, and the error in an energy of formation grows with each atom.", "A random 162 steps were searched again on PET-MAD alone, about three times as hard and from another seed. In rev-vdW-DF2 its top was over 0.1 eV lower (about 14% of a typical barrier) in 24, and that much higher in 11. Only 10 of the lower ones were converged saddles that lead to the products, and those were at most 0.5 eV lower.", "As a test of the program alone, VASP made r²SCAN+rVV10 single points on the same structures for 1099 steps of smaller fragments without spin. Its barriers differed from our DFT code's by a mean 0.004 eV (0.6% of their mean size), and by at most 0.03."], "outcome": "The top is a saddle that was converged on DFT's forces, with a negative curvature along its mode. DFT relaxations from its two sides gave the structures before and after it. Those could stop at 0.05 eV/Å, so either may be a shelf and no true minimum.", "top_above_the_reactants_eV": {"rev-vdW-DF2": 0.69, "r²SCAN+rVV10": 0.69, "optB88-vdW": 0.61, "RPBE": 0.67, "range": "0.08 eV, 12% of their mean size (0.08 eV without RPBE)"}, "reaction_energy_eV": {"rev-vdW-DF2": -0.64, "r²SCAN+rVV10": -0.86, "optB88-vdW": -0.64, "RPBE": -0.81, "range": "0.22 eV, 30% of their mean size (0.22 eV without RPBE)", "signs": "agree"}, "rates": {"about": "By transition-state theory, at kT/h over the highest in free energy of the top and the two sides, with no tunnelling, diffusion or count of equivalent paths. Where two fragments meet, a constant is per site, and is to be multiplied by both coverages. The adsorbate's atoms vibrate harmonically on a rigid slab, with imaginary modes and those under 50 cm⁻¹ raised to that, which understates the entropy of what is loosely bound.", "°C": [200, 300, 400], "forward": {"rev-vdW-DF2_zero_point_change_to_the_top_eV": -0.05, "rev-vdW-DF2_prefactor_over_the_top_at_300_°C_per_s": "1.5e+13", "log10_rate_constant_per_s": {"rev-vdW-DF2": [6.3, 7.5, 8.4], "r²SCAN+rVV10": [6.3, 7.5, 8.4], "optB88-vdW": [7.1, 8.3, 9.0], "RPBE": [6.5, 7.7, 8.6], "range": [0.8, 0.8, 0.6], "range_without_RPBE": [0.8, 0.8, 0.6]}}, "backward": {"rev-vdW-DF2_zero_point_change_to_the_top_eV": -0.02, "rev-vdW-DF2_prefactor_over_the_top_at_300_°C_per_s": "4.0e+12", "log10_rate_constant_per_s": {"rev-vdW-DF2": [-1.4, 1.1, 2.8], "r²SCAN+rVV10": [-3.7, -0.9, 1.2], "optB88-vdW": [-0.5, 1.8, 3.4], "RPBE": [-2.9, -0.2, 1.7], "range": [3.2, 2.7, 2.2], "range_without_RPBE": [3.2, 2.7, 2.2]}}}, "in_rev-vdW-DF2": {"apart": {"star-C4*": "C to 1 Pt and 1 Si; C to 2 Pt and 1 Si; C to 1 Pt and 2 Si", "C*": "C to 2 Pt and 2 Si", "CCC*": "C to 1 Pt and 1 Si; C to 1 Pt and 2 Si"}, "along_the_path": {"before": {"eV_against_the_top_on_the_structures_mesh": -0.7, "parting_C2–C4_Å": 1.52, "bonded": "C to 1 Pt and 1 Si (×2); C to 1 Pt and 2 Si"}, "top": {"eV_against_the_top_on_the_structures_mesh": 0.0, "parting_C2–C4_Å": 2.18, "bonded": "C to 1 Pt and 1 Si (×2); C to 1 Pt and 2 Si"}, "after": {"eV_against_the_top_on_the_structures_mesh": -0.32, "parting_C2–C4_Å": 3.05, "bonded": "C to 1 Si; C to 1 Pt and 1 Si; C to 1 Pt and 2 Si"}}, "at_the_top": {"bonds_to_the_slab_Å": {"C1–Si(s)": [1.85], "C1–Pt(s)": [2.23], "C3–Si(s)": [1.86], "C3–Pt(s)": [2.14], "C4–Si(s)": [1.81, 1.81], "C4–Pt(s)": [2.45]}, "own_bonds_Å": {"C1–C2": 1.34, "C2–C3": 1.36}, "bader_charge_e": -3.39, "bader_charges_e": {"C1": -0.79, "C2": -0.08, "C3": -0.81, "C4": -1.72}, "work_function_eV": {"clean": 5.07, "with_it": 5.09}, "d_band_centre_of_the_bonded_atoms_when_clean_eV": -3.44, "largest_move_of_a_slab_atom_Å": 1.46, "wavenumbers_cm-1": "339i 227 282 348 379 442 493 534 616 721 1164 1492", "structure_Å": "C1 0.00 0.00 0.83; C2 -1.05 0.81 1.02; C3 -1.58 2.02 0.70; C4 -2.85 -0.39 0.77; Pt(s) -0.18 -1.38 -0.90; Si(s) 1.68 0.01 0.06; Pt(s) -0.72 3.16 -0.90; Si(s) -3.12 2.87 0.10; Si(s) -2.49 -1.69 -0.42; Pt(s) -2.45 0.64 -1.41; Si(s) -4.54 -0.17 0.17"}}, "doubts": ["Some of these results are doubtful; see the notes after them."], "notes_on_the_results": {"doubts": ["star-C4* moves an atom of the slab by 1.4 Å, so it doesn't simply lie on the face as that was cut.", "CCC* moves an atom of the slab by 0.86 Å, so it doesn't simply lie on the face as that was cut.", "The top moves an atom of the slab by 1.46 Å, so it doesn't simply lie on the face as that was cut."]}, "run_times": ["a search for a fragment's poses with the learned potential PET-MAD (100 atoms): 823 s on 16 vCPUs (Intel Xeon).", "a search for a step's saddles with the learned potential PET-MAD (100 atoms): 1,966 s on 16 vCPUs (AMD EPYC).", "rev-vdW-DF2 search for a saddle and its ends in our DFT code, with the learned potential PET-MAD choosing the steps (100 atoms): 796 s on 16 vCPUs (AMD EPYC).", "rev-vdW-DF2 relaxation of a slab in our DFT code (96 atoms): 43 s on 16 vCPUs (AMD EPYC).", "rev-vdW-DF2 single point on a slab in our DFT code, with a search for lower electronic states, 3 runs (96 to 100 atoms): 43 to 395 s each on 16 vCPUs (AMD EPYC).", "r²SCAN+rVV10 single point on a slab in our DFT code, with a search for lower electronic states, 2 runs (96 to 100 atoms): 204 to 266 s each on 16 vCPUs (AMD EPYC).", "optB88-vdW single point on a slab in our DFT code, with a search for lower electronic states, 2 runs (96 to 100 atoms): 54 to 99 s each on 16 vCPUs (AMD EPYC, Intel Xeon).", "RPBE single point on a slab in our DFT code, with a search for lower electronic states, 2 runs (96 to 100 atoms): 36 to 38 s each on 16 vCPUs (AMD EPYC, Intel Xeon).", "searches for saddles and their ends with a learned potential, and not DFT (100 atoms): 23 s on one shared H100.", "rev-vdW-DF2 force constants of an adsorbate by finite differences in our DFT code (100 atoms): 553 s on 16 vCPUs (AMD EPYC)."]}